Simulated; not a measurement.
{"formula": "CaNb2O6", "space_group": "Pbcn", "property": "core-level shift in X-ray photoemission", "of": {"line": "Ca 2p", "reference": "calcium, in space group 225"}, "method": {"name": "r²SCAN without spin–orbit coupling, with a core electron taken out of one atom in a supercell of 144 atoms, and the valence electrons relaxed (ΔSCF). Our own script subtracts the reference crystal's result", "program": "VASP 6.6.1, with our DFT code and pydefect 0.10.1 for a charged supercell's images", "known_error": "In our tests on 16 lines of oxides with a gap, 11 shifts were 0.4 to 1.5 eV above the measured ones, by 1.1 on average, and the others, which were Ti's and those of the narrow-gap Bi₂O₂Se, were up to 0.8 below them."}, "notes": ["The hole leaves the supercell charged. The screening part includes a correction of +0.37 eV for its periodic images, with the electrons' permittivity of 4.2 to 4.7 that our DFT code gives in r²SCAN.", "Counted from the valence band's top, as the known error's measurements of such crystals are too, a shift tells as much of that top as of the atom's charge. Counted from the Fermi level, as most spectra are, the line would lie higher by up to that top's real distance from the conduction band. The top is r²SCAN's, whose error differs between kinds of state, so a small shift between two crystals with unlike tops may be the functional's.", "A positive shift is a higher binding energy than the reference's. The initial-state part is from the level's depth in the ground state, and the screening part is positive where the hole is screened less well than in the reference. Satellites, vibrations and surfaces are left out.", "The level's depth is from the crystal's own cell, and the screening part from two runs of the supercell with the same settings, with the hole and without. There the hole's atom is a species of its own, and the others may have softer PAW files.", "The reference was calculated at its measured structure.", "The remaining notes are on the crystal's structure and ground state.", "In a wide-gap oxide of Ti, V, Nb, Ta, Mo or W, the gap in r²SCAN is typically 0 to 15% below the measured edge of absorption, by our tests."], "values": {"binding_energy_from_the_valence_band_top_eV": 343.52, "binding_energy_shift_eV": -2.68, "initial_state_part_eV": -5.32, "screening_part_eV": 2.64, "counted_from": "the valence band's top", "reference_counted_from": "the Fermi level"}, "structure": {"cell": {"a": 15.001, "b": 5.784, "c": 5.218}, "sites": [["Ca", "4c", 0, 0.2221, 0.25], ["Nb", "8d", 0.1651, 0.3138, 0.7009], ["O", "8d", 0.0884, 0.0986, 0.5954], ["O", "8d", 0.0997, 0.4304, 0.9916], ["O", "8d", 0.243, 0.3599, 0.3766]], "relaxed_in": "r²SCAN", "starting_structure": "a measured one from the Crystallography Open Database"}, "ground_state": {"method": "r²SCAN", "program": "our DFT code", "energy_above_hull_meV_per_atom": 0, "magnetic_order": "none"}, "run_times": {"this_property": ["Our DFT code, r²SCAN DFPT permittivity and Born charges with their ground state (36 atoms, 24 k-points, 96-point k-mesh for the field's response in a reduced basis): 5.3 min on 16 vCPUs (AMD EPYC).", "pydefect, image-charge correction: 1 s on 4 vCPUs (AMD EPYC).", "Its runs, timed or not, include those on its reference."]}}